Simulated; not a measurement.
{"formula": "Pu2OBr8", "space_group": "Immm", "property": "orbital make-up of the electronic states", "method": {"name": "r²SCAN+rVV10, with Löwdin's projections of the states", "program": "our DFT code", "known_error": "In our tests on 61 crystals, our DFT code and VASP agreed within 0.05 eV on a centre and 1 point on a share nine times in ten, but another choice of orbitals often changes a share by 10 to 60% of itself, and typically moves a centre by 0.1 eV, or by 0.3 for an early metal's d and 0.7 for a metal's p."}, "notes": ["Our DFT code projects the states on free atoms' orbitals, made orthogonal by Löwdin's method, and our own script averages over energy, so counts and shares are approximate.", "A shell's centre is the mean energy of the middle 80% of its filled states, over all its element's atoms, and its marks are the means around their 10% and 90% points. Its count includes its share of the bonds, so a formally empty shell has one too.", "What a shell has below the lowest energy that is counted, as in the 2s bands of N, O and F, is left out, so its count can be short.", "Energies are from the valence-band top, and states are counted down to −12 eV. A shell may have gaps between its marks, so its centre is a mean and needn't be a level. Weight in a distant band can pull a mark far out, and the centre too.", "In reality the 5f states of Pu are much changed by spin–orbit coupling and by correlation, which are left out, so their figures are only a rough guide.", "The shares of the highest filled and the lowest empty state are means over any states that are degenerate with them. Those within 0.3 eV can differ, since a flatter band nearby can outweigh that state.", "The rest of the states lies in shells that aren't named, such as most elements' outer s, or in no orbital, as between the atoms. Most metals' empty p shells aren't projected on, so their neighbours' counts and shares take in part of that weight.", "The d shell of Pu is wide enough to take in part of the neighbours' states, so its weight in the filled states can be too high.", "These states are calculated without spin–orbit coupling, which would split Br 4p.", "The remaining notes are on the crystal's structure and ground state.", "A partly filled 5f shell has several states in r²SCAN, and a calculation can end in one that is up to 0.1 eV per atom above the lowest, with another gap and another ranking of the magnetic orders.", "r²SCAN puts the filled 5f levels of plutonium too high and the empty ones too low, so the real gap may be much wider than r²SCAN's, as it was by 1.5 to 2 eV in our tests of three dioxides.", "r²SCAN+rVV10 can choose the wrong magnetic order, or give one to a crystal that really has none."], "caution": "The crystal's structure or ground state is in some doubt; see the notes after the results.", "values": {"filled_shells": {"Pu 6d": {"electrons_per_atom": 1.8, "centre_eV": -2.47, "lower_mark_eV": -3.9, "upper_mark_eV": -1.1}, "Pu 5f": {"electrons_per_atom": 4.9, "centre_eV": -1.42, "lower_mark_eV": -2.6, "upper_mark_eV": -0.4}, "O 2p": {"electrons_per_atom": 4.4, "centre_eV": -3.58, "lower_mark_eV": -4.4, "upper_mark_eV": -1.4}, "Br 4p": {"electrons_per_atom": 5.1, "centre_eV": -1.39, "lower_mark_eV": -2.7, "upper_mark_eV": -0.3}}, "shares_within_0.3_eV_of_the_valence_band_top_percent": {"Br 4p": 83, "Pu 5f": 14, "O 2p": 2, "Pu 6d": 1, "the rest": 1}, "shares_within_0.3_eV_of_the_conduction_band_bottom_percent": {"Pu 5f": 74, "Br 4p": 23, "the rest": 2}, "shares_of_the_highest_filled_state_percent": {"Br 4p": 85, "Pu 5f": 13, "O 2p": 1, "the rest": 1}, "shares_of_the_lowest_empty_state_percent": {"Pu 5f": 85, "Br 4p": 13, "the rest": 2}}, "structure": {"cell": {"a": 5.621, "b": 10.431, "c": 13.416}, "sites": [["Pu", "4i", 0, 0, 0.1509], ["O", "2a", 0, 0, 0], ["Br", "4i", 0, 0, 0.3481], ["Br", "4j", 0.5, 0, 0.1408], ["Br", "8l", 0, 0.2517, 0.1463]], "relaxed_in": "r²SCAN+rVV10", "starting_structure": "a calculated one from the Alexandria database"}, "ground_state": {"method": "r²SCAN+rVV10", "program": "our DFT code", "energy_above_hull_meV_per_atom": 201, "magnetic_order": "antiferromagnetic"}, "notes_on_the_results": {"notes": ["The remaining notes are on the crystal's structure and ground state.", "The crystal's relaxation moved far from the starting structure.", "The ground state's moments on plutonium are the spins alone, without the orbital moments that spin–orbit coupling brings. The real moments on plutonium, and their order, may be quite different, or they may vanish.", "In its magnetic order, a distortion strains the crystal by up to 0.4% and shifts atoms by up to 0.05 Å, which is averaged out in the structure that is given."]}, "run_times": {"this_property": ["Our DFT code, r²SCAN+rVV10 single point with density of states (22 atoms, 108 k-points, 484-point k-mesh for the density of states, spin-polarised): 13 min on 16 vCPUs (Intel Xeon)."]}}